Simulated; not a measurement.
{"formula": "Ag2ZnF4", "space_group": "Pbam", "property": "electric field gradients and quadrupole couplings", "method": {"name": "r²SCAN", "program": "dft", "known_error": "In our tests on 74 crystals, 83 quadrupole couplings of various elements lay typically 10% from the measured ones, and within 25% four times in five, though small ones can be far off."}, "notes": ["The gradients are for atoms at rest. Vzz is the tensor's principal value of largest size. A coupling is the size of eQVzz/h, for the isotope's tabulated quadrupole moment Q (Stone, IAEA, INDC(NDS)-0833, 2021). A site's number counts its element's sites in the structure's order.", "The remaining notes are on the crystal's structure and ground state.", "r²SCAN puts Cu's and Ag's filled d levels too high, so such a compound's gap is typically 1 to 2 eV too narrow, and can close."], "caution": "Some of these results are doubtful; see the notes after them.", "values": {"sites": {"Ag": {"Vzz_1e21_V_per_m2": -5.74, "asymmetry": 0.01}, "Zn": {"Vzz_1e21_V_per_m2": -3.2, "asymmetry": 0.96, "Vzz_axis": "towards a neighbouring F", "isotope": "67Zn", "quadrupole_coupling_size_MHz": 9.43, "highest_NQR_line_MHz": 2.51}, "F1": {"Vzz_1e21_V_per_m2": -4.76, "asymmetry": 0.35}, "F2": {"Vzz_1e21_V_per_m2": -3.01, "asymmetry": 0.46}}}, "structure": {"cell": {"a": 6.201, "b": 9.509, "c": 3.115}, "sites": [["Ag", "4g", 0.0485, 0.343, 0], ["Zn", "2b", 0, 0, 0.5], ["F", "4g", 0.1947, 0.0622, 0], ["F", "4h", 0.15, 0.8157, 0.5]], "relaxed_in": "r²SCAN", "starting_structure": "a calculated one from the Open Quantum Materials Database"}, "ground_state": {"method": "r²SCAN", "program": "dft", "energy_above_hull_meV_per_atom": 0, "magnetic_order": "none"}, "notes_on_the_results": {"notes": ["Where the asymmetry is near 1, Vzz's sign and axis say little."]}, "run_times": {"this_property": ["r²SCAN single point with electric field gradients (14 atoms, 216 k-points): 15 s on 4 vCPUs (AMD EPYC)."]}}